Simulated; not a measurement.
{"formula": "Ba2Zr7O16", "space_group": "R-3", "property": "relaxed structure and formation energy", "method": {"name": "r²SCAN", "program": "dft", "known_error": "On oxides and halides in our tests, it missed measured formation enthalpies by 0.07 eV per atom and volumes by 1% on average. Its competing phases and elements may have used any of our builds. Put on one zero, their energies agreed within 0.13 meV per atom in nine of ten, but about one magnetic run in fifty ended in another state."}, "notes": ["A learned potential took the relaxation's first steps, and DFT finished it. No distortion of lower symmetry was looked for, except any that an order of spins or orbitals brings, so the crystal may be unstable against one.", "The hull is built from a list of measured and predicted phases of these elements, in the same method. Most of those were relaxed by a learned potential and then loosely by DFT, which in a few left the potential's cell as it was.", "In our tests the cohesive energies of 22 transition metals missed by 0.4 eV per atom on average, and a compound carries its elements' errors in proportion.", "A label such as Zr1 counts that element's sites, in the structure's order.", "The formation energy is relative to bcc Ba, ω-Zr (lower in r²SCAN than its usual form) and O₂ molecules.", "Our list of phases has no other structure of this formula, so none was compared.", "The relaxed crystal is itself among the listed phases, one from the Materials Project.", "The gap in r²SCAN is typically 20 to 30% too narrow, by our tests."], "structure": {"cell": {"a": 6.479, "c": 27.197}, "sites": [["Ba", "6c", 0, 0, 0.3337], ["Zr", "3a", 0, 0, 0], ["Zr", "18f", 0.0021, 0.3689, 0.8837], ["O", "6c", 0, 0, 0.2342], ["O", "6c", 0, 0, 0.4315], ["O", "18f", 0.0054, 0.2693, 0.9551], ["O", "18f", 0.0132, 0.2889, 0.1374]], "relaxed_in": "r²SCAN", "before_relaxation": {"source": "a calculated one from the Materials Project", "space_group": "R-3", "cell": {"a": 6.566, "c": 27.497}, "sites": [["Ba", "6c", 0, 0, 0.3335], ["Zr", "3a", 0, 0, 0], ["Zr", "18f", 0.0018, 0.3702, 0.8835], ["O", "6c", 0, 0, 0.2339], ["O", "6c", 0, 0, 0.4316], ["O", "18f", 0.0065, 0.27, 0.955], ["O", "18f", 0.0125, 0.2906, 0.1373]]}}, "values": {"formation_energy_eV_per_atom": -3.65, "energy_above_hull_meV_per_atom": 34, "cohesive_energy_eV_per_atom": 7.22, "band_gap_eV": 4.35, "gap_is_direct": false, "least_direct_gap_eV": 4.57, "density_g_per_cm3": 5.89, "volume_Å3_per_atom": 13.18, "magnetic_order": "none", "dimensions_of_bonding": 3, "is_polar": false, "nearest_neighbours_Å": {"Zr–O": 2.05, "Ba–O": 2.66}, "neighbours": {"Ba": "8 O (1 at 2.66, 3 at 2.68 and 4 at 2.71 Å)", "Zr1": "6 O at 2.12 Å [ZrO₆ octahedron]", "Zr2": "7 O at 2.05 to 2.34 Å", "O1": "3 Zr at 2.10 Å and 1 Ba at 2.71 Å", "O2": "3 Zr at 2.13 Å and 1 Ba at 2.66 Å", "O3": "2 Zr at 2.05 and 2.12 Å (144° apart) and 2 Ba at 2.68 and 2.71 Å", "O4": "4 Zr at 2.17 to 2.34 Å"}, "shortest_distances_of_other_pairs_Å": {"Zr–Zr": 3.43, "Ba–Zr": 3.74, "Ba–Ba": 3.74}, "lowest_mixture_of_other_formulas": [{"formula": "ZrO2", "space_group": "P2_1/c", "share_of_atoms": 0.6, "formation_energy_eV_per_atom": -3.742, "structure_is_from": "the Materials Project"}, {"formula": "BaZrO3", "space_group": "Pm-3m", "share_of_atoms": 0.4, "formation_energy_eV_per_atom": -3.596, "structure_is_from": "the Materials Project"}], "energy_above_that_mixture_meV_per_atom": 34}, "notes_on_the_results": {"notes": ["Through its 8 O, Ba shares edges with 3 Ba and 9 Zr. Through its 6 O, Zr1 shares edges with 6 Ba, and corners with 6 Zr (Zr–O–Zr 144°). Through its 7 O, Zr2 shares edges with 2 Ba and 7 Zr, and corners with 3 Zr.", "No moments survive from a start with parallel spins.", "The band gap is indirect, from the zone-boundary point k = (0, 0, 1.5) to a point near k = (0.67, −0.34, 0.18). The least direct gap lies at a point near k = (0.51, −0.32, 1.28). Here k is in the reciprocal axes of the conventional cell."]}, "run_times": {"relaxation_and_ground_state": ["The learned potential PET-MAD, first guess at the structure, which DFT may not use (25 atoms): 14 s on 4 vCPUs (AMD EPYC).", "r²SCAN single point, 2 runs (25 atoms): 15 s (32 k-points, spin-polarised) and 32 s (196 k-points) on 4 vCPUs.", "r²SCAN relaxation (25 atoms, 32 k-points, 5 steps): 25 s on 4 vCPUs (Intel Xeon 6975P-C).", "r²SCAN single point with band energies (25 atoms, 32 k-points, bands at 51 k-points): 3 s on one H100 GPU.", "r²SCAN single point with band energies, 3 runs (25 atoms, 32 k-points): from 13 s (bands at 15 k-points) to 21 s (bands at 30 k-points) on 4 vCPUs (Intel Xeon), summing to 55 s.", "Together these used 9.4 vCPU-minutes and 3 s of an H100."]}}